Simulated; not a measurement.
{"formula": "Sr2Ni3RhSn4", "space_group": "P-4m2", "property": "electric field gradients and quadrupole couplings", "method": {"name": "r²SCAN", "program": "our DFT code", "known_error": "In our tests on 74 crystals, 83 quadrupole couplings of various elements lay typically 10% from the measured ones, and within 25% four times in five, though small ones can be far off."}, "notes": ["The gradients are for atoms at rest. Vzz is the tensor's principal value of largest size. A coupling is the size of eQVzz/h, for the isotope's tabulated quadrupole moment Q (Stone, IAEA, INDC(NDS)-0833, 2021). A site's number counts its element's sites in the structure's order.", "Spin–orbit coupling is left out, which can move the gradients at and beside Sn. In our tests it moved some heavy elements' by next to nothing, and Bi's in Bi₂Se₃ by over half."], "caution": "Some of these results are doubtful; see the notes after them.", "structure": {"cell": {"a": 4.478, "c": 10.494}, "sites": [["Sr", "2g", 0, 0.5, 0.2461], ["Ni", "1a", 0, 0, 0], ["Ni", "2g", 0, 0.5, 0.6265], ["Rh", "1b", 0.5, 0.5, 0], ["Sn", "1c", 0.5, 0.5, 0.5], ["Sn", "1d", 0, 0, 0.5], ["Sn", "2g", 0, 0.5, 0.873]], "relaxed_in": "r²SCAN", "starting_structure": "a calculated one from the Alexandria database"}, "values": {"sites": {"Sr": {"Vzz_1e21_V_per_m2": 0.73, "asymmetry": 0.65, "isotope": "87Sr", "quadrupole_coupling_size_MHz": 5.38, "highest_NQR_line_MHz": 0.865}, "Ni1": {"Vzz_1e21_V_per_m2": 0.04, "asymmetry": 0.0, "Vzz_axis": "along c", "isotope": "61Ni", "quadrupole_coupling_size_MHz": 0.165, "highest_NQR_line_MHz": 0.082}, "Ni2": {"Vzz_1e21_V_per_m2": -2.44, "asymmetry": 0.01, "Vzz_axis": "along c (towards a neighbouring Sn)", "isotope": "61Ni", "quadrupole_coupling_size_MHz": 9.56, "highest_NQR_line_MHz": 4.78}, "Rh": {"Vzz_1e21_V_per_m2": -0.27, "asymmetry": 0.0}, "Sn1": {"Vzz_1e21_V_per_m2": -13.8, "asymmetry": 0.0}, "Sn2": {"Vzz_1e21_V_per_m2": -13.3, "asymmetry": 0.0}, "Sn3": {"Vzz_1e21_V_per_m2": 3.58, "asymmetry": 0.38}}}, "ground_state": {"method": "r²SCAN", "program": "our DFT code", "energy_above_hull_meV_per_atom": 31, "magnetic_order": "none"}, "notes_on_the_results": {"notes": ["At Ni1, a coarser mesh of k-points changes the gradient by 91%.", "By Löwdin's projections, Ni1's d orbitals hold 8.93 electrons, and dxy + dx²−y² − (dxz + dyz)/2 − dz² is −0.08, with z along the axis of Vzz; Ni2's d orbitals hold 8.96 electrons, and dxy + dx²−y² − (dxz + dyz)/2 − dz² is −0.08, with z along the axis of Vzz. These counts move charge from anions to cations, so they compare only between sites with like neighbours, and to about 0.03 electron. A positive imbalance makes Vzz more positive, but uneven p orbitals, which aren't counted, often outweigh it.", "The gradient at Ni1 and Ni2 is less sure than the known error says. In our repeats of gradients over 0.3 × 10²¹ V/m² that passed our other checks, our DFT code's and VASP's sizes differed by over a quarter at 17 of 48 sites of Ni and 12 of 44 of Ir, against 4% of all others.", "At Sr, Rh, Sn1, Sn2 and Sn3, a coarser mesh of k-points may change the gradient by up to a quarter, or by 0.04 × 10²¹ V/m² where it is small."]}, "run_times": {"this_property": ["Our DFT code, r²SCAN single point with electric field gradients (10 atoms, 1,960 k-points): 40 s on 16 vCPUs (AMD EPYC).", "Our DFT code, r²SCAN single point with electric field gradients (10 atoms, 864 k-points): 82 s on 4 vCPUs (AMD EPYC).", "Our DFT code, r²SCAN single point (10 atoms, 432 k-points): 81 s on 4 vCPUs (Intel Xeon).", "Together these used 22 vCPU-minutes."]}}